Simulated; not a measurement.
{"formula": "TiFe", "space_group": "Pm-3m", "property": "the elastic constants, and the bulk, shear and Young's moduli", "method": {"name": "small strains, starting from the crystal as relaxed in LAK", "program": "VASP 6.6.1", "run_in": "LAK", "as_run": ["VASP strained the relaxed crystal, in LAK."], "in_general": "The cell is strained slightly along each independent direction, its atoms are relaxed, and the elastic constants are read from the stresses, in the ground state's own method and magnetic order. The moduli are Hill's means for a dense polycrystal at 0 K. They say how a perfect crystal gives at first, and nothing of when it yields or breaks. Our DFT code, VASP or ABINIT gives the forces and stresses, and our own scripts fit the constants to them. Outside our DFT code they also relax the atoms, and they correct VASP's stress for its cutoff."}, "notes": ["VASP strained the relaxed crystal, in LAK."], "caution": "Some of these results are doubtful; see the notes after them.", "structure": {"cell": {"a": 3.094}, "sites": [["Ti", "1a", 0, 0, 0], ["Fe", "1b", 0.5, 0.5, 0.5]], "relaxed_in": "LAK", "starting_structure": "a measured one from the Crystallography Open Database"}, "values": {"bulk_modulus_in_GPa": null, "shear_modulus_in_GPa": null, "Young's_modulus_in_GPa": null}, "notes_on_the_results": {"notes": ["Stiffness: no reliable result. A strained cell lies 2.1 meV per atom lower than it would if its stress were linear in the strain, so the stresses give no reliable elastic constants. That can happen where a strain lets an open shell's orbitals or spins settle into another state, or where the crystal is near an instability.", "A linear fit to the stresses all the same gives, in GPa, C₁₁ = 156, C₁₂ = 81.1, C₄₄ = 25.3 (atoms relaxed under strains of about 2%). Hill's mean of those gives a bulk modulus of 106 GPa and a shear modulus of 29.7 GPa. These numbers may be far off, and don't count as results."]}, "run_times": {"this_calculation": ["The learned potential PET-OMat, finite-difference Hessian to precondition DFT's relaxation, 3 runs (2 atoms): 1 s each on 4 vCPUs (AMD EPYC), summing to 3 s.", "VASP, LAK relaxation in a fixed cell for the elastic constants, 2 runs (2 atoms, 26×26×26 k-mesh, spin-polarised, 1 step): 11 to 13 min each on 32 vCPUs (AMD EPYC).", "VASP, LAK relaxation in a fixed cell for the elastic constants (2 atoms, 26×26×26 k-mesh, spin-polarised, 1 step): 2.8 min on 16 vCPUs (AMD EPYC).", "Together these used 13 vCPU-hours."]}}